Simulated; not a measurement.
{"formula": "SrPd2", "space_group": "Fd-3m", "property": "electron–phonon coupling and superconductivity", "method": {"name": "Harmonic phonons and their coupling to the electrons by linear response in r²SCAN, without spin–orbit coupling, and then the isotropic Eliashberg equations, with an assumed μ* of 0.13, the conventional value (arXiv:cond-mat/9604124), which we take at the phonons' root mean square energy", "program": "dft", "known_error": "In our tests on 39 superconductors it gave 0.3 to 5.5 times the measured transition temperature, and typically 1.3 times, on 20 its λ was typically 1.5 times the value inferred from experiment, and a few metals that hardly superconduct, or don't, got transitions of up to 12 K."}, "notes": ["The mesh of phonons stands for a supercell 11 Å wide. The electrons' smearing of 0.4 eV, with which the phonons were calculated, can hide a weak charge-density wave. For the sums over the Fermi surface, the phonons and their coupling were interpolated onto a much denser mesh.", "A transition temperature of zero means that none was found down to 0.1 K."], "caution": "Some of these results are doubtful; see the notes after them.", "values": {"electron_phonon_coupling_lambda": 0.14, "lambda_by_the_element_that_moves": {"Sr": 0.04, "Pd": 0.09}, "three_lowest_branches_share_of_lambda_percent": 27, "most_strongly_coupled_share_of_the_zone_that_gives_half_of_lambda_percent": 38, "superconducting_temperature_K": 0.0, "superconducting_temperature_at_other_mu_star_K": {"0.10": 0, "0.16": 0}, "superconducting_temperature_anisotropic_K": 0.0, "sommerfeld_coefficient_with_phonon_enhancement_mJ_per_K2_per_mol_of_formula_units": 2.3, "states_of_both_spins_at_fermi_level_per_eV_per_atom": 0.29, "plasma_energy_eV": 2.9, "root_mean_square_fermi_speed_1e6_m_per_s": 0.47, "coupling_weighted_logarithmic_mean_phonon_energy_meV": 11, "coupling_weighted_root_mean_square_phonon_energy_meV": 13, "lambda_times_mean_square_phonon_energy_meV2": 23, "phonon_energy_below_which_half_of_lambda_lies_meV": 13, "highest_phonon_energy_meV": 26}, "structure": {"origin_choice": 2, "cell": {"a": 7.857}, "sites": [["Sr", "8a", 0.125, 0.125, 0.125], ["Pd", "16d", 0.5, 0.5, 0.5]], "relaxed_in": "r²SCAN", "starting_structure": "a measured one from the Crystallography Open Database"}, "ground_state": {"method": "r²SCAN", "program": "dft", "energy_above_hull_meV_per_atom": 0, "magnetic_order": "none"}, "notes_on_the_results": {"notes": ["The density of states is averaged over much less than 0.1 eV, and a mean over that range differs from it.", "With an eighth of the points on the mesh for the Fermi surface, λ comes out 8% lower. That is usually mostly the coarser mesh's own error, and no error bar. The full mesh's density of states is within 3% of the converged one. The phonons' own mesh wasn't refined."]}, "run_times": {"this_property": ["r²SCAN single point, 2 runs (6 atoms): 8 s (4×4×4 k-mesh) and 8 s (9×9×9 k-mesh) on 4 vCPUs (AMD EPYC).", "r²SCAN relaxation (6 atoms, 7×7×7 k-mesh, 2 steps): 6 s on 4 vCPUs (AMD EPYC).", "r²SCAN DFPT electron–phonon coupling with its ground state, Boltzmann resistivity and Eliashberg equations (6 atoms, 6×6×6 k-mesh, 2×2×2 q-mesh, 16×16×16 fine k- and q-mesh): 7.2 min on 16 vCPUs (AMD EPYC).", "Together these used 1.9 vCPU-hours."]}}